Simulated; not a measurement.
{"material": "Sc₃Si₅ on GaAs(001)", "family": "semiconductors under one contact", "design": {"semiconductor": "GaAs", "face": "(001)", "contact": "Sc3Si5"}, "name": "Sc₃Si₅ on GaAs(001)", "semiconductor": "GaAs", "semiconductor_face": "(001)", "contact": "Sc3Si5", "contact_structure": "AlB₂ type with ordered vacancies", "contact_space_group": "P-62m", "spin": "none, so any magnetic order is left out", "terminating_element": null, "segregated_element": null, "method": "Periodic cells of alternating semiconductor and contact, each with two interfaces and its own orientation of the contact, which takes the strain. The learned potential PET-MAD chose each cell's endings and arrangement. Our DFT code then relaxed all but the semiconductor's middle in r²SCAN (PAW, 480 eV). A barrier joins r²SCAN's Fermi level to the bulk's HSE06 band edges through the electrostatic potential in that middle, with spin–orbit coupling in the valence edge. It and the interface energy are means of the cell's two interfaces. The interface energy is against the bulk semiconductor and the strained contact, whose strain energy is the learned potential's, at the chemical potentials given, and against the pure element for any added atoms. A relaxation has settled once its forces are under 0.12 eV/Å and the next step promises under 0.03 eV, or once they are under 0.35 eV/Å and two steps have gained under 0.03 eV.", "check_against_measurements": {"summary": "The calculated electron barriers were compared with 84 published values, for cleanly laid metals and a few silicides on 16 semiconductors, and their difference between two semiconductors under one contact was 0.42 eV off (root mean square), or 0.38 eV without two partly finished cases. Diamond, SiC, GaN and ZnO were then set aside, as their barriers had been 0.6 to 1.2 eV off in separate checks of changing the contact, and on the other eleven it was 0.30 eV off, against 0.58 eV for predicting none, with barriers that were 0.16 eV too low on average, and nearly 0.4 eV on ZnS, ZnTe and CdTe. The difference between two contacts on one III–V crystal was worse than predicting none, and so was that between two nitrides or other such compounds on Si or Ge. On Ge, counting a later comparison, six of the seven contacts that were calculated under 0.35 eV measure 0.49 to 0.60. The ordered alloys, InAs, GaSb, AlSb, AlP, BP, BAs, BeTe, CdSe, the polar faces of CdS, compound contacts on any of these but Si and Ge, hole barriers, interface energies and the effect of changing the face are unchecked.", "properties": {"electron barrier": {"bar": "missed, with an error in a change of 0.42 eV, against a bar of 0.40 and 1.50 for predicting no change, once two partly finished cases are counted", "least_change_taken_as_resolved": "0.45 eV"}}, "failed": {"a barrier's change between two contacts on one III–V crystal": "an error in a change of 0.22 eV, against a bar of 0.40 and 0.17 for predicting no change", "a barrier's change between two nitrides or other such compounds on Si or Ge": "an error in a change of 0.36 eV, against a bar of 0.40 and 0.26 for predicting no change"}}, "notes": ["arsenic's chemical potential is against its layers as r²SCAN relaxed them, which lie much further apart than in grey arsenic", "every interface is clean and at 0 K; the search lets the outer 3 to 4 Å of each crystal mix, which for a reactive metal can take up most or all of the contact, as that may be only 11 Å thick", "the search is short and can miss the lowest arrangement, and the barriers have no image lowering or band bending", "the k-mesh is shifted to leave out the zone's centre, so states at a band's very edge aren't sampled; a negative barrier means that the Fermi level lies in the band, and its size is rough", "VASP supplied the band edges' small steps from the k-mesh to the true extrema, and the spin–orbit shift"], "caution": "Some of these results are doubtful; see the notes after them.", "electron_barrier_eV": 0.35, "hole_barrier_eV": 0.87, "hse06_band_gap_eV": 1.23, "interface_energy_J_per_m2": 0.33, "values_are": "means over the cells", "cells_without_a_result": 0, "barrier_standard_error_eV": 0.14, "barrier_standard_error_is": "from the 0.14 eV by which such a contact's cells usually scatter", "chemical_potentials_against_the_elements_eV": {"Ga": -0.45, "As": -0.45, "Sc": -0.86, "Si": -0.51}, "cells": [{"contact_face": "(10-10)", "contact_strains_percent": [3.2, -4.5], "area_angstrom2": 96.5, "formula": "As55Ga48Sc39Si52", "electron_barrier_eV": 0.35, "hole_barrier_eV": 0.87, "interface_energy_J_per_m2": 0.33, "rough_electron_barriers_at_the_semiconductors_upper_and_lower_faces_from_the_field_in_its_middle_eV": [0.28, 0.42], "k_mesh": [4, 2, 1], "largest_force_eV_per_angstrom": 0.093, "relaxation_settled": true, "thickest_mixed_layer_angstrom": 1.5, "contact_atoms": 91, "contact_atoms_over_3.6_angstrom_from_the_semiconductors": 65, "structure_from_the_learned_potential": {"lattice_angstrom": [[8.019, 0.0, 0.0], [0.0, 12.029, 0.0], [0.057, -5.957, 40.99]], "species": ["Si", "Si", "Si", "Si", "Sc", "Sc", "Si", "Sc", "Sc", "Si", "Si", "Si", "Sc", "Sc", "Sc", "Sc", "Si", "As", "Si", "As", "As", "As", "As", "As", "Sc", "As", "Ga", "Ga", "Ga", "Ga", "Ga", "Ga", "As", "As", "As", "As", "As", "As", "Ga", "Ga", "Ga", "Ga", "Ga", "Ga", "As", "As", "As", "As", "As", "As", "Ga", "Ga", "Ga", "Ga", "Ga", "Ga", "As", "As", "As", "As", "As", "As", "Ga", "Ga", "Ga", "Ga", "Ga", "Ga", "As", "As", "As", "As", "As", "As", "Ga", "Ga", "Ga", "Ga", "Ga", "Ga", "As", "As", "As", "As", "As", "As", "Ga", "Ga", "Ga", "Ga", "Ga", "Ga", "As", "As", "As", "As", "As", "As", "Ga", "Ga", "Ga", "Ga", "Ga", "Ga", "As", "As", "As", "As", "As", "As", "Ga", "Ga", "Ga", "Ga", "Ga", "Ga", "As", "As", "As", "As", "As", "As", "Sc", "Sc", "Si", "Sc", "Sc", "Sc", "Sc", "Si", "Si", "Si", "Si", "Si", "Si", "Si", "Si", "Si", "Sc", "Sc", "Sc", "Sc", "Sc", "Sc", "Sc", "Sc", "Si", "Si", "Si", "Si", "Si", "Si", "Si", "Si", "Sc", "Sc", "Sc", "Sc", "Si", "Si", "Si", "Si", "Si", "Si", "Si", "Si", "Si", "Si", "Si", "Si", "Sc", "Sc", "Sc", "Sc", "Sc", "Sc", "Sc", "Sc", "Si", "Si", "Si", "Si", "Si", "Si", "Si", "Si", "Sc", "Sc", "Sc", "Sc", "Si", "Si", "Si", "Si"], "cartesian_positions_angstrom": [[4.006, 4.097, -15.31], [4.01, 10.073, -15.275], [0.002, 10.131, -14.912], [0.009, 3.999, -15.099], [6.003, 11.894, -15.077], [2.01, 11.901, -15.091], [0.01, 7.843, -14.747], [6.036, 5.941, -14.751], [1.991, 5.933, -14.746], [4.0, 7.831, -14.702], [4.013, 1.742, -14.788], [-0.014, 1.64, -14.442], [6.002, 9.04, -13.257], [2.021, 9.112, -13.231], [5.91, 3.004, -13.202], [2.121, 2.873, -13.156], [3.963, 11.474, -13.144], [3.981, 4.926, -13.065], [0.052, 4.83, -12.878], [6.703, 6.599, -11.951], [1.318, 6.658, -11.95], [4.058, 1.685, -11.483], [7.964, 10.034, -11.45], [8.0, 1.825, -11.437], [6.148, 11.987, -11.502], [4.05, 9.71, -11.361], [5.277, 6.052, -9.943], [2.704, 6.058, -9.933], [2.033, 1.981, -9.944], [1.958, 9.959, -9.929], [6.02, 2.237, -9.863], [6.093, 9.742, -9.8], [2.047, 4.047, -8.617], [6.023, 12.017, -8.588], [2.012, 11.997, -8.567], [2.037, 7.976, -8.5], [5.982, 4.16, -8.486], [5.974, 7.861, -8.378], [0.047, 4.038, -7.147], [0.01, 12.018, -7.129], [4.01, 12.028, -7.132], [3.972, 3.988, -7.077], [0.038, 7.97, -7.072], [3.966, 8.064, -7.003], [4.01, 1.986, -5.686], [3.997, 6.007, -5.665], [4.011, 10.068, -5.654], [8.022, 2.009, -5.724], [8.032, 5.988, -5.663], [8.02, 10.015, -5.698], [6.015, 10.024, -4.253], [6.015, 2.005, -4.253], [6.015, 6.015, -4.253], [2.005, 10.024, -4.253], [2.005, 2.005, -4.253], [2.005, 6.015, -4.253], [6.015, 0.0, -2.835], [6.015, 4.01, -2.835], [6.015, 8.019, -2.835], [2.005, 12.029, -2.835], [2.005, 4.01, -2.835], [2.005, 8.019, -2.835], [0.0, 8.019, -1.418], [0.0, 0.0, -1.418], [0.0, 4.01, -1.418], [4.01, 8.019, -1.418], [4.01, 0.0, -1.418], [4.01, 4.01, -1.418], [0.0, 10.024, 0.0], [0.0, 2.005, 0.0], [0.0, 6.015, 0.0], [4.01, 10.024, 0.0], [4.01, 2.005, 0.0], [4.01, 6.015, 0.0], [2.005, 6.015, 1.418], [2.005, 10.024, 1.418], [2.005, 2.005, 1.418], [6.015, 6.015, 1.418], [6.015, 10.024, 1.418], [6.015, 2.005, 1.418], [2.005, 8.019, 2.835], [2.005, 12.029, 2.835], [2.005, 4.01, 2.835], [6.015, 8.019, 2.835], [6.015, 12.029, 2.835], [6.015, 4.01, 2.835], [4.01, 4.01, 4.253], [4.01, 8.019, 4.253], [4.01, 0.0, 4.253], [8.019, 4.01, 4.253], [8.019, 8.019, 4.253], [8.019, 0.0, 4.253], [4.01, 6.015, 5.676], [4.004, 10.028, 5.681], [4.008, 2.002, 5.689], [8.02, 6.011, 5.686], [8.023, 10.025, 5.683], [8.019, 2.003, 5.69], [6.012, 9.925, 7.073], [2.006, 9.928, 7.094], [2.003, 2.101, 7.097], [6.012, 2.121, 7.094], [2.013, 6.015, 7.102], [6.007, 6.015, 7.101], [6.014, 12.027, 8.43], [1.997, 12.024, 8.469], [6.008, 8.0, 8.548], [2.011, 7.997, 8.56], [2.027, 4.03, 8.564], [5.994, 4.045, 8.58], [7.989, 0.014, 9.838], [4.033, 12.021, 9.824], [0.006, 4.148, 9.953], [8.009, 7.974, 9.967], [4.02, 7.928, 9.989], [4.004, 4.063, 10.044], [0.001, 2.061, 11.416], [4.025, 9.979, 11.5], [0.002, 10.012, 11.5], [0.124, 6.061, 11.511], [4.029, 1.958, 11.542], [3.919, 6.02, 11.56], [2.024, 11.98, 11.775], [5.986, 11.955, 11.938], [6.05, 5.907, 12.652], [6.102, 8.792, 13.271], [2.009, 8.982, 13.301], [6.095, 2.978, 13.332], [1.999, 2.84, 13.347], [0.061, 0.327, 13.556], [4.086, 10.35, 14.588], [0.073, 4.312, 14.656], [4.028, 4.162, 14.762], [0.05, 10.171, 14.875], [4.035, 7.982, 14.938], [0.078, 7.815, 14.954], [4.064, 1.81, 14.947], [0.055, 2.015, 15.208], [2.108, 6.061, 15.285], [2.038, 0.044, 15.392], [6.109, 0.065, 15.404], [6.024, 6.071, 15.355], [6.101, 9.043, 16.814], [6.045, 3.052, 16.85], [2.031, 9.056, 16.835], [2.082, 3.03, 16.875], [0.056, 11.015, 17.06], [0.075, 4.962, 16.928], [4.074, 10.955, 16.918], [4.044, 4.972, 16.972], [0.053, 1.298, 17.536], [0.069, 7.246, 17.355], [4.074, 1.22, 17.338], [4.055, 7.274, 17.306], [6.061, 11.863, 18.816], [6.086, 5.826, 18.78], [2.072, 11.864, 18.816], [2.043, 5.831, 18.789], [0.056, 9.44, 18.807], [0.057, 3.557, 18.816], [4.073, 9.495, 18.762], [4.069, 3.46, 18.786], [0.056, 1.21, 20.252], [0.056, 7.152, 20.171], [4.068, 1.232, 20.134], [4.066, 7.248, 20.062], [0.055, 10.952, 20.689], [0.058, 4.842, 20.886], [4.068, 10.98, 20.642], [4.066, 4.967, 20.645], [6.033, 3.023, 20.686], [6.061, 9.039, 20.673], [2.098, 3.02, 20.685], [2.07, 9.042, 20.674], [6.099, 0.077, 22.332], [6.094, 6.066, 22.322], [2.034, 0.077, 22.327], [2.038, 6.068, 22.322], [0.059, 2.266, 22.454], [0.055, 8.112, 22.346], [4.067, 1.976, 22.433], [4.068, 8.036, 22.339], [0.059, 4.627, 23.683], [0.057, 10.371, 23.091], [4.069, 4.274, 22.988], [4.069, 10.319, 22.948], [6.074, 2.806, 24.308], [6.044, 8.889, 24.258], [2.063, 2.809, 24.307], [2.087, 8.894, 24.25], [0.064, 0.637, 24.251], [0.054, 6.915, 24.291], [4.069, 0.505, 24.316], [4.068, 6.588, 24.165]]}, "structure_relaxed_in_r2scan": {"lattice_angstrom": [[8.019, 0.0, 0.0], [0.0, 12.029, 0.0], [0.062, -5.949, 41.011]], "species": ["Si", "Si", "Si", "Si", "Sc", "Sc", "Si", "Sc", "Sc", "Si", "Si", "Si", "Sc", "Sc", "Sc", "Sc", "Si", "As", "Si", "As", "As", "As", "As", "As", "Sc", "As", "Ga", "Ga", "Ga", "Ga", "Ga", "Ga", "As", "As", "As", "As", "As", "As", "Ga", "Ga", "Ga", "Ga", "Ga", "Ga", "As", "As", "As", "As", "As", "As", "Ga", "Ga", "Ga", "Ga", "Ga", "Ga", "As", "As", "As", "As", "As", "As", "Ga", "Ga", "Ga", "Ga", "Ga", "Ga", "As", "As", "As", "As", "As", "As", "Ga", "Ga", "Ga", "Ga", "Ga", "Ga", "As", "As", "As", "As", "As", "As", "Ga", "Ga", "Ga", "Ga", "Ga", "Ga", "As", "As", "As", "As", "As", "As", "Ga", "Ga", "Ga", "Ga", "Ga", "Ga", "As", "As", "As", "As", "As", "As", "Ga", "Ga", "Ga", "Ga", "Ga", "Ga", "As", "As", "As", "As", "As", "As", "Sc", "Sc", "Si", "Sc", "Sc", "Sc", "Sc", "Si", "Si", "Si", "Si", "Si", "Si", "Si", "Si", "Si", "Sc", "Sc", "Sc", "Sc", "Sc", "Sc", "Sc", "Sc", "Si", "Si", "Si", "Si", "Si", "Si", "Si", "Si", "Sc", "Sc", "Sc", "Sc", "Si", "Si", "Si", "Si", "Si", "Si", "Si", "Si", "Si", "Si", "Si", "Si", "Sc", "Sc", "Sc", "Sc", "Sc", "Sc", "Sc", "Sc", "Si", "Si", "Si", "Si", "Si", "Si", "Si", "Si", "Sc", "Sc", "Sc", "Sc", "Si", "Si", "Si", "Si"], "cartesian_positions_angstrom": [[4.004, 4.145, -15.367], [4.009, 10.072, -15.288], [-0.002, 10.119, -14.888], [-0.002, 4.027, -15.127], [6.013, 11.887, -15.099], [1.988, 11.891, -15.098], [0.012, 7.822, -14.743], [6.055, 5.941, -14.722], [1.975, 5.94, -14.735], [4.001, 7.814, -14.702], [3.992, 1.762, -14.83], [-0.019, 1.668, -14.493], [5.988, 9.026, -13.256], [2.039, 9.092, -13.242], [5.913, 2.985, -13.208], [2.085, 2.901, -13.151], [3.96, 11.446, -13.166], [3.978, 4.891, -13.069], [0.032, 4.845, -12.91], [6.737, 6.644, -11.93], [1.322, 6.67, -11.953], [4.075, 1.694, -11.443], [7.956, 10.055, -11.436], [8.016, 1.835, -11.39], [6.178, 12.014, -11.55], [4.061, 9.732, -11.329], [5.279, 6.053, -9.97], [2.714, 6.046, -9.958], [2.041, 1.967, -9.948], [1.954, 9.962, -9.941], [6.034, 2.208, -9.831], [6.118, 9.768, -9.783], [2.054, 4.037, -8.608], [6.023, 12.019, -8.543], [2.007, 11.992, -8.549], [2.029, 7.975, -8.501], [5.984, 4.16, -8.48], [5.972, 7.868, -8.375], [0.048, 4.037, -7.157], [0.011, 12.017, -7.116], [4.007, 12.024, -7.129], [3.978, 3.987, -7.077], [0.033, 7.968, -7.081], [3.964, 8.067, -7.012], [4.009, 1.986, -5.673], [3.995, 6.009, -5.656], [4.009, 10.066, -5.642], [8.022, 2.015, -5.709], [8.034, 5.987, -5.656], [8.02, 10.009, -5.684], [6.015, 10.024, -4.253], [6.015, 2.005, -4.253], [6.015, 6.015, -4.253], [2.005, 10.024, -4.253], [2.005, 2.005, -4.253], [2.005, 6.015, -4.253], [6.015, 0.0, -2.835], [6.015, 4.01, -2.835], [6.015, 8.019, -2.835], [2.005, 12.029, -2.835], [2.005, 4.01, -2.835], [2.005, 8.019, -2.835], [0.0, 8.019, -1.418], [0.0, 0.0, -1.418], [0.0, 4.01, -1.418], [4.01, 8.019, -1.418], [4.01, 0.0, -1.418], [4.01, 4.01, -1.418], [0.0, 10.024, 0.0], [0.0, 2.005, 0.0], [0.0, 6.015, 0.0], [4.01, 10.024, 0.0], [4.01, 2.005, 0.0], [4.01, 6.015, 0.0], [2.005, 6.015, 1.418], [2.005, 10.024, 1.418], [2.005, 2.005, 1.418], [6.015, 6.015, 1.418], [6.015, 10.024, 1.418], [6.015, 2.005, 1.418], [2.005, 8.019, 2.835], [2.005, 12.029, 2.835], [2.005, 4.01, 2.835], [6.015, 8.019, 2.835], [6.015, 12.029, 2.835], [6.015, 4.01, 2.835], [4.01, 4.01, 4.253], [4.01, 8.019, 4.253], [4.01, 0.0, 4.253], [8.019, 4.01, 4.253], [8.019, 8.019, 4.253], [8.019, 0.0, 4.253], [4.006, 6.016, 5.676], [3.994, 10.026, 5.667], [3.998, 2.004, 5.671], [8.02, 6.01, 5.681], [8.021, 10.026, 5.67], [8.019, 2.004, 5.673], [6.004, 9.942, 7.063], [1.999, 9.953, 7.1], [1.998, 2.072, 7.099], [6.006, 2.094, 7.076], [2.005, 6.011, 7.114], [6.01, 6.009, 7.106], [5.984, 12.027, 8.403], [1.971, 12.026, 8.477], [6.009, 8.007, 8.528], [1.995, 8.007, 8.548], [2.017, 4.014, 8.551], [5.994, 4.025, 8.555], [7.933, 0.0, 9.818], [4.027, 12.025, 9.835], [-0.006, 4.126, 9.959], [7.997, 7.968, 9.981], [4.014, 7.916, 9.968], [4.007, 4.057, 10.032], [-0.023, 2.019, 11.438], [4.016, 9.962, 11.447], [-0.025, 10.021, 11.508], [0.129, 6.043, 11.498], [4.029, 1.971, 11.523], [3.884, 6.017, 11.526], [1.973, 11.979, 11.755], [5.954, 11.921, 12.088], [6.027, 5.89, 12.616], [6.091, 8.713, 13.24], [2.038, 9.046, 13.326], [6.101, 3.032, 13.331], [2.011, 2.777, 13.384], [0.091, 0.299, 13.569], [4.126, 10.381, 14.586], [0.091, 4.298, 14.688], [4.032, 4.132, 14.801], [0.055, 10.166, 14.9], [4.046, 8.005, 14.944], [0.083, 7.808, 14.913], [4.091, 1.783, 14.923], [0.07, 1.999, 15.229], [2.118, 6.084, 15.318], [2.055, 0.056, 15.432], [6.139, 0.084, 15.455], [6.029, 6.073, 15.342], [6.119, 9.054, 16.77], [6.063, 3.078, 16.818], [2.034, 9.067, 16.812], [2.086, 3.054, 16.854], [0.071, 11.02, 17.071], [0.083, 4.972, 16.938], [4.093, 10.957, 16.919], [4.055, 4.99, 16.981], [0.063, 1.292, 17.571], [0.077, 7.251, 17.328], [4.085, 1.22, 17.339], [4.066, 7.284, 17.325], [6.068, 11.82, 18.815], [6.098, 5.809, 18.78], [2.087, 11.82, 18.814], [2.046, 5.81, 18.799], [0.058, 9.436, 18.806], [0.067, 3.571, 18.832], [4.081, 9.499, 18.767], [4.068, 3.486, 18.798], [0.063, 1.219, 20.241], [0.06, 7.157, 20.177], [4.074, 1.246, 20.105], [4.071, 7.253, 20.053], [0.062, 10.948, 20.689], [0.061, 4.848, 20.882], [4.077, 10.998, 20.64], [4.072, 4.984, 20.656], [6.029, 3.045, 20.71], [6.059, 9.056, 20.7], [2.115, 3.041, 20.718], [2.086, 9.058, 20.7], [6.106, 0.101, 22.278], [6.111, 6.087, 22.328], [2.039, 0.098, 22.283], [2.029, 6.092, 22.32], [0.063, 2.267, 22.458], [0.058, 8.132, 22.344], [4.075, 1.974, 22.423], [4.074, 8.026, 22.337], [0.063, 4.627, 23.746], [0.06, 10.394, 23.078], [4.076, 4.273, 22.967], [4.072, 10.321, 22.91], [6.076, 2.784, 24.322], [6.041, 8.869, 24.254], [2.074, 2.781, 24.317], [2.103, 8.867, 24.241], [0.061, 0.63, 24.237], [0.058, 6.913, 24.277], [4.07, 0.51, 24.319], [4.066, 6.583, 24.168]]}}], "notes_on_the_results": {"notes": ["in cell 1 the two interfaces together are rich in the semiconductor's anions, as the search could choose among a face's endings and add atoms; a real contact with fewer to draw on could have another barrier", "the chemical potentials given are in the middle of the range that the two crystals allow; the search could add or remove atoms at those, as if from a reservoir, and the interface energy includes what that gained; had the two crystals been their only source, with pure elements left over, the same cells would give about 1.1 J/m², or less if those elements reacted in turn", "in its cell the two crystals have mixed, so the interface isn't abrupt: the barrier there is that of the mixed layer found, and not of the contact's own crystal and face, and the interface energy includes the heat of that reaction, as far as this thin cell and short search let it go", "the calculated gap is 0.2 to 0.4 eV narrower than the measured one"]}, "run_times": ["structure search with the learned potential PET-MAD (194 atoms): 739 s on 16 vCPUs (AMD EPYC).", "r²SCAN relaxation in our DFT code (194 atoms): 263 s on 16 vCPUs (AMD EPYC).", "r²SCAN single point in our DFT code (194 atoms): 288 s on 60 vCPUs (AMD EPYC)."]}